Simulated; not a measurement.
{"material": "amorphous Ca₀.₅P₀.₅O₁.₅N₀.₁₇ on Ge", "family": "amorphous insulators on silicon, germanium and other cubic channels", "design": {"channel": "Ge", "host": "Ca", "guest": "P", "share": 0.5, "nitrogen": 0.1}, "what": "one cell of amorphous Ca₀.₅P₀.₅O₁.₅N₀.₁₇", "formula": "Ca21N7O63P21", "method": "Quenched from the melt with the learned potential PET-MAD, which also gave the vibrations, and relaxed with its cell in r²SCAN (our DFT code). The gap with vibrations is from one snapshot, so its difference from the gap at rest is noisy. A gap is at Γ. It passes over one filled level for every 20 anions, and up to as many empty ones that are spread over fewer than ten atoms. The optical permittivity is from r²SCAN in VASP.", "check_against_measurements": {"summary": "This method failed its check, against internal photoemission from one group on 12 channels and photoemission from seven groups on silicon. Between channels, a change in the insulator's conduction edge over the channel's valence edge was 0.68 eV off (root mean square), where 0.5 was allowed and predicting no change gives 0.70. A change of insulator was 0.69 eV off for electrons, against 0.64, and 0.87 for holes, against 0.92. Without silica, both were about twice as far off as predicting no change. Against internal photoemission, the conduction edges of insulators other than silica lay 0.5 eV too low on silicon, on average, and 0.5 eV too high on germanium. Barriers for holes were 0.7 eV too high on average, and Al₂O₃'s and HfO₂'s on silicon 0.9 to 2.3 eV too high. Nine of the alloy channels weren't compared, SiGe among them. The channel's gap, which the barrier for electrons subtracts, is unchecked, as are the density, the permittivity and the bonds.", "properties": {}}, "caveats": ["By our own rule, a cell is partly crystallised if its cations' strongest Bragg peak is over half a perfect crystal's. Glassy ones have 0.15 to 0.4 of it, and some lie between.", "The hybrid's gaps of these glasses can miss those of real films by about 2 eV either way. Silica's is 9.9 eV against a measured 8.9 (Afanas'ev and Stesmans, 2000)."], "quench_ps": 13.8, "partly_crystallised": false, "density_g_cm3": 2.644, "optical_permittivity_zz": 2.524, "gap_ev": {"r2scan": 5.003, "hse06": 5.984, "dielectric_dependent_pbe0": 8.09, "dielectric_dependent_pbe0_with_vibrations": 7.744}, "cations": {"Ca": {"anions_around": 6.524, "median_bond_angstrom": 2.423}, "P": {"anions_around": 4.0, "median_bond_angstrom": 1.537}}, "largest_force_left_ev_angstrom": 0.052, "structure_from_learned_potential": {"lattice_angstrom": [[11.859, 0.0, 0.0], [0.0, 11.859, 0.0], [0.0, 0.0, 11.859]], "sites_fractional": [["O", 0.8175, 0.4209, 0.3817], ["O", 0.003, 0.0894, 0.4033], ["O", 0.4415, 0.1491, 0.2909], ["O", 0.3848, 0.4408, 0.303], ["Ca", 0.9742, 0.5127, 0.8446], ["Ca", 0.8534, 0.9988, 0.9456], ["Ca", 0.4121, 0.764, 0.2415], ["P", 0.7006, 0.5656, 0.7082], ["O", 0.1539, 0.4599, 0.9344], ["O", 0.4408, 0.0211, 0.4698], ["N", 0.0897, 0.198, 0.8451], ["P", 0.6821, 0.8646, 0.1167], ["O", 0.784, 0.8364, 0.0428], ["O", 0.0676, 0.62, 0.3601], ["O", 0.0437, 0.2661, 0.5044], ["P", 0.581, 0.2432, 0.638], ["Ca", 0.1502, 0.9285, 0.3748], ["O", 0.8277, 0.9301, 0.7717], ["N", 0.7646, 0.6832, 0.6821], ["Ca", 0.5981, 0.2497, 0.3427], ["O", 0.9645, 0.3264, 0.7296], ["Ca", 0.0555, 0.3687, 0.0807], ["O", 0.4621, 0.5563, 0.1431], ["Ca", 0.1501, 0.2759, 0.667], ["O", 0.207, 0.5953, 0.7822], ["O", 0.5062, 0.6169, 0.3398], ["Ca", 0.7835, 0.081, 0.6704], ["O", 0.7062, 0.4935, 0.0134], ["O", 0.5276, 0.7926, 0.9005], ["O", 0.6978, 0.1448, 0.9973], ["O", 0.9922, 0.0911, 0.6201], ["O", 0.0474, 0.182, 0.1306], ["O", 0.2268, 0.7526, 0.3028], ["Ca", 0.6999, 0.5777, 0.3854], ["O", 0.8997, 0.5522, 0.5695], ["O", 0.9805, 0.349, 0.2748], ["N", 0.0553, 0.0195, 0.981], ["O", 0.2296, 0.3495, 0.1817], ["O", 0.6395, 0.0706, 0.4194], ["P", 0.9654, 0.2488, 0.8345], ["P", 0.5112, 0.8427, 0.0168], ["P", 0.5974, 0.0726, 0.9631], ["O", 0.6935, 0.2628, 0.7049], ["P", 0.2544, 0.4968, 0.8649], ["O", 0.6647, 0.5123, 0.5928], ["N", 0.3271, 0.5654, 0.586], ["O", 0.7956, 0.7384, 0.397], ["O", 0.9388, 0.9976, 0.1567], ["P", 0.8757, 0.8225, 0.4487], ["O", 0.2591, 0.0941, 0.9279], ["P", 0.2359, 0.9925, 0.6795], ["Ca", 0.7362, 0.3176, 0.8965], ["P", 0.5695, 0.0251, 0.5178], ["O", 0.9695, 0.849, 0.3637], ["O", 0.7808, 0.4806, 0.7691], ["O", 0.7912, 0.2342, 0.2829], ["O", 0.599, 0.9118, 0.5657], ["P", 0.8921, 0.6604, 0.639], ["Ca", 0.0315, 0.4656, 0.4519], ["O", 0.8116, 0.3968, 0.1619], ["P", 0.8025, 0.5174, 0.0964], ["P", 0.1412, 0.6631, 0.2663], ["O", 0.1398, 0.9894, 0.7868], ["Ca", 0.809, 0.3708, 0.5908], ["O", 0.8311, 0.931, 0.4979], ["O", 0.6067, 0.0317, 0.8408], ["O", 0.2222, 0.5553, 0.2266], ["P", 0.0488, 0.0527, 0.1151], ["O", 0.3903, 0.8636, 0.053], ["N", 0.5956, 0.956, 0.0432], ["O", 0.2562, 0.1191, 0.6627], ["P", 0.137, 0.0791, 0.8918], ["Ca", 0.478, 0.4726, 0.6435], ["O", 0.8457, 0.1897, 0.5108], ["O", 0.9339, 0.3302, 0.9332], ["Ca", 0.9028, 0.7686, 0.1932], ["O", 0.5896, 0.4356, 0.2765], ["O", 0.4818, 0.1265, 0.9806], ["O", 0.7816, 0.6056, 0.1869], ["Ca", 0.42, 0.1077, 0.7861], ["Ca", 0.8208, 0.0442, 0.3289], ["P", 0.9716, 0.1565, 0.5112], ["Ca", 0.5395, 0.5954, 0.9707], ["Ca", 0.338, 0.0449, 0.0994], ["Ca", 0.6549, 0.8483, 0.7469], ["O", 0.9153, 0.5327, 0.0364], ["O", 0.3415, 0.9406, 0.7256], ["O", 0.2749, 0.4146, 0.7589], ["P", 0.8517, 0.3468, 0.2807], ["Ca", 0.1283, 0.2169, 0.3143], ["O", 0.3719, 0.9499, 0.2834], ["O", 0.9769, 0.6723, 0.7339], ["P", 0.2322, 0.5286, 0.6606], ["N", 0.5674, 0.1107, 0.6225], ["N", 0.58, 0.7701, 0.1134], ["O", 0.592, 0.5818, 0.777], ["O", 0.8679, 0.1639, 0.8313], ["Ca", 0.9915, 0.9012, 0.6879], ["O", 0.1971, 0.4012, 0.3803], ["O", 0.9349, 0.7614, 0.5568], ["O", 0.4852, 0.2878, 0.7132], ["O", 0.1205, 0.4758, 0.6259], ["P", 0.2552, 0.4347, 0.2729], ["O", 0.3632, 0.5257, 0.9195], ["O", 0.1532, 0.0122, 0.1833], ["P", 0.4912, 0.5163, 0.2599], ["P", 0.3799, 0.0571, 0.3558], ["O", 0.2613, 0.0936, 0.3899], ["O", 0.0758, 0.6962, 0.1626], ["O", 0.7194, 0.9049, 0.2307], ["O", 0.5861, 0.3098, 0.5265], ["O", 0.1716, 0.9305, 0.5877]]}, "structure_after_r2scan": {"lattice_angstrom": [[11.919, 0.035, 0.082], [0.035, 11.846, -0.042], [0.082, -0.042, 11.559]], "sites_fractional": [["O", 0.8171, 0.4229, 0.3833], ["O", 0.0067, 0.0868, 0.3994], ["O", 0.4392, 0.1396, 0.2806], ["O", 0.3855, 0.4335, 0.3015], ["Ca", 0.9718, 0.5109, 0.8358], ["Ca", 0.8514, 0.9984, 0.9508], ["Ca", 0.409, 0.7582, 0.2517], ["P", 0.6965, 0.564, 0.7053], ["O", 0.1494, 0.4681, 0.9277], ["O", 0.4402, 0.0279, 0.4727], ["N", 0.0908, 0.2009, 0.845], ["P", 0.6831, 0.8619, 0.1236], ["O", 0.7848, 0.8328, 0.0462], ["O", 0.0599, 0.616, 0.3514], ["O", 0.0497, 0.2616, 0.5047], ["P", 0.5823, 0.2403, 0.6396], ["Ca", 0.1503, 0.9304, 0.3759], ["O", 0.8289, 0.9282, 0.7729], ["N", 0.7589, 0.6834, 0.6832], ["Ca", 0.5942, 0.2449, 0.3342], ["O", 0.9648, 0.3246, 0.7246], ["Ca", 0.0564, 0.371, 0.0773], ["O", 0.4625, 0.5566, 0.1449], ["Ca", 0.1568, 0.2806, 0.6665], ["O", 0.2155, 0.6053, 0.7768], ["O", 0.5036, 0.6091, 0.3485], ["Ca", 0.7874, 0.0786, 0.6687], ["O", 0.7033, 0.4936, 0.013], ["O", 0.5309, 0.7918, 0.9035], ["O", 0.6957, 0.1449, 0.0053], ["O", 0.9923, 0.0854, 0.6206], ["O", 0.0467, 0.1856, 0.1265], ["O", 0.2222, 0.7513, 0.3096], ["Ca", 0.6979, 0.5795, 0.3857], ["O", 0.9032, 0.5541, 0.5767], ["O", 0.9797, 0.3487, 0.2752], ["N", 0.0543, 0.0187, 0.9774], ["O", 0.2301, 0.3507, 0.176], ["O", 0.6382, 0.0709, 0.4152], ["P", 0.9656, 0.2491, 0.8334], ["P", 0.5136, 0.8417, 0.0237], ["P", 0.5975, 0.0716, 0.9701], ["O", 0.6942, 0.2618, 0.705], ["P", 0.2543, 0.5062, 0.8639], ["O", 0.6662, 0.512, 0.5851], ["N", 0.3273, 0.5638, 0.5697], ["O", 0.7979, 0.7365, 0.3971], ["O", 0.9352, 0.004, 0.1556], ["P", 0.8742, 0.8238, 0.4483], ["O", 0.2585, 0.0972, 0.9303], ["P", 0.2411, 0.9944, 0.675], ["Ca", 0.7361, 0.3169, 0.9005], ["P", 0.5694, 0.0238, 0.5161], ["O", 0.9694, 0.8486, 0.3622], ["O", 0.7755, 0.4795, 0.7676], ["O", 0.7904, 0.2357, 0.2808], ["O", 0.5943, 0.9074, 0.5588], ["P", 0.8883, 0.6646, 0.6437], ["Ca", 0.0306, 0.4653, 0.453], ["O", 0.8147, 0.3975, 0.1581], ["P", 0.7998, 0.5187, 0.0949], ["P", 0.1418, 0.6624, 0.2636], ["O", 0.145, 0.9922, 0.7838], ["Ca", 0.808, 0.3694, 0.5885], ["O", 0.8265, 0.9325, 0.4969], ["O", 0.6086, 0.0306, 0.8446], ["O", 0.2289, 0.5565, 0.2283], ["P", 0.0462, 0.056, 0.1137], ["O", 0.3926, 0.8616, 0.0601], ["N", 0.597, 0.9549, 0.0511], ["O", 0.2608, 0.1212, 0.6588], ["P", 0.1382, 0.0816, 0.8907], ["Ca", 0.4775, 0.4685, 0.6297], ["O", 0.8512, 0.1895, 0.5093], ["O", 0.9325, 0.3336, 0.9325], ["Ca", 0.9057, 0.7568, 0.1927], ["O", 0.5898, 0.4314, 0.2741], ["O", 0.4816, 0.1246, 0.9879], ["O", 0.7768, 0.6044, 0.1907], ["Ca", 0.4219, 0.1074, 0.7895], ["Ca", 0.8233, 0.0461, 0.328], ["P", 0.976, 0.1537, 0.5111], ["Ca", 0.5369, 0.5958, 0.9683], ["Ca", 0.3364, 0.0434, 0.1035], ["Ca", 0.6538, 0.8505, 0.7458], ["O", 0.9109, 0.5404, 0.0327], ["O", 0.3455, 0.9423, 0.7223], ["O", 0.2823, 0.4224, 0.7568], ["P", 0.8515, 0.3473, 0.28], ["Ca", 0.1291, 0.2169, 0.3112], ["O", 0.3614, 0.9443, 0.2925], ["O", 0.9689, 0.6812, 0.7427], ["P", 0.236, 0.5327, 0.6541], ["N", 0.5715, 0.1069, 0.6263], ["N", 0.5815, 0.7686, 0.1209], ["O", 0.5852, 0.5774, 0.7718], ["O", 0.8697, 0.1636, 0.8336], ["Ca", 0.9979, 0.8958, 0.6978], ["O", 0.1965, 0.4, 0.3808], ["O", 0.9314, 0.765, 0.5601], ["O", 0.4865, 0.2864, 0.7173], ["O", 0.1215, 0.4806, 0.6297], ["P", 0.2566, 0.4336, 0.2715], ["O", 0.3567, 0.5342, 0.9287], ["O", 0.149, 0.0164, 0.1845], ["P", 0.491, 0.5116, 0.2619], ["P", 0.3764, 0.0565, 0.3577], ["O", 0.2611, 0.1007, 0.3935], ["O", 0.0847, 0.6973, 0.1544], ["O", 0.7212, 0.903, 0.2391], ["O", 0.584, 0.3053, 0.5243], ["O", 0.1776, 0.9309, 0.5825]]}, "run_times": ["r²SCAN and HSE06 on the channel's crystal in our DFT code (8 atoms): 44 s on 16 vCPUs (Intel Xeon).", "melt, quench and vibrations of the glass with PET-MAD, 6 runs (112 atoms): 1,315 to 1,462 s each on 4 vCPUs (Intel Xeon).", "r²SCAN relaxation of the glass in our DFT code, 6 runs (112 atoms): 296 to 621 s each on 16 vCPUs (AMD EPYC, Intel Xeon).", "levels of the glass in our DFT code, once with HSE06 and twice with dielectric-dependent PBE0, 6 runs (112 atoms): 212 to 486 s each on 16 vCPUs (AMD EPYC).", "melt and quench of the insulator on the channel with PET-MAD, 10 runs (242 atoms): 621 to 2,629 s each on 16 vCPUs (AMD EPYC, Intel Xeon).", "r²SCAN relaxation of the stack in our DFT code, 10 runs (242 atoms): 338 to 1,122 s each on 16 vCPUs (AMD EPYC, Intel Xeon)."]}